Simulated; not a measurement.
{"formula": "SrPt(SO4)2", "space_group": "C2/m", "property": "elastic stiffness", "method": {"name": "r²SCAN, from the stresses under strains of about 1% with the atoms relaxed, at 0 K", "program": "dft", "known_error": "In our tests of r²SCAN on semiconductors and insulators without moments, the bulk modulus was typically 6% from the measured one (167 crystals), and the shear modulus 4%, mostly too high (57)."}, "notes": ["The constants are the independent ones, in Voigt's notation, with x along a and y in the plane of a and b.", "The values leave out spin–orbit coupling.", "The remaining notes are on the crystal's structure and ground state.", "In our tests on compounds of Rh, Ir, Pd, Pt or Au with oxygen or a halogen, the gap in r²SCAN was typically 30 to 50% narrower than HSE06's, which may itself be too wide."], "structure": {"cell": {"a": 10.082, "b": 5.014, "c": 7.815, "beta": 118.44}, "sites": [["Sr", "2a", 0, 0, 0], ["Pt", "2c", 0, 0, 0.5], ["S", "4i", 0.3992, 0, 0.216], ["O", "4i", 0.2753, 0, 0.2596], ["O", "4i", 0.3577, 0, 0.0092], ["O", "8j", 0.0001, 0.2576, 0.6986]], "relaxed_in": "r²SCAN", "starting_structure": "a calculated one from the Alexandria database"}, "values": {"bulk_modulus_GPa": null, "shear_modulus_GPa": null, "young_modulus_GPa": null, "poisson_ratio": null, "elastically_stable": false, "elastic_constants_GPa": {"C11": 33.0, "C12": 20.9, "C13": 19.1, "C22": 178, "C23": 53.5, "C33": 59.7, "C44": 36.7, "C55": 15.7, "C66": -11.9, "C15": 3.4, "C25": -10.5, "C35": -12.3, "C46": -1.5}, "density_g_per_cm3": 4.54}, "ground_state": {"method": "r²SCAN", "program": "dft", "energy_above_hull_meV_per_atom": 32, "magnetic_order": "none"}, "notes_on_the_results": {"notes": ["The crystal is mechanically unstable, and has no moduli: the strain ε₆ lowers its energy."]}, "run_times": {"this_property": ["r²SCAN relaxation in a fixed cell for the elastic constants, 9 runs (12 atoms, 120 k-points): from 7 s (2 steps) to 18 s (7 steps) on 16 vCPUs (AMD EPYC), summing to 2.2 min."]}}